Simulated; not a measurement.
{"formula": "Rb3UNp2Se6", "space_group": "C2/m", "property": "Mössbauer parameters", "of": {"nucleus": "237Np"}, "method": {"name": "r²SCAN+rVV10", "program": "dft", "known_error": "In our tests its isomer shifts missed 6 measured ones by 6 mm/s on average, of a range of 92."}, "notes": ["The parameters are for atoms at rest. They are calculated with harder PAW data than usual. Velocities are for the γ ray of 59.54 keV. The coupling is eQVzz, for the ground level's tabulated quadrupole moment Q of +3886 mb (Stone, IAEA, INDC(NDS)-0833, 2021).", "The isomer shift is against NpAl₂, from the density at the nucleus by a straight line that is fitted to the measured shifts of 6 sites. So few sites, of which only one is in a metal, make the known error itself unsure. The one of Np(VI) was missed by 16 mm/s when it was left out of the fit. We haven't compared this nucleus's calculated couplings with measured ones.", "Spin–orbit coupling is left out, which can move the gradients at and beside U and Np. In our tests it moved some heavy elements' by next to nothing, and Bi's in Bi₂Se₃ by over half.", "The gradients are those of the magnetic state, whose order, uneven filling of the orbitals or slight distortion can give a site a gradient or an asymmetry that the structure's symmetry forbids.", "The remaining notes are on the crystal's structure and ground state.", "A partly filled 5f shell has several states in r²SCAN, and a calculation can end in one that is up to 0.1 eV per atom above the lowest, with another gap and another ranking of the magnetic orders.", "The ground state's moments on uranium and neptunium are the spins alone, without the orbital moments that spin–orbit coupling brings. The real moments on uranium and neptunium, and their order, may be quite different, or they may vanish.", "r²SCAN puts the filled 5f levels of uranium and neptunium too high and the empty ones too low, so the real gap may be much wider than r²SCAN's.", "With spin–orbit coupling a gap in r²SCAN+rVV10 is usually too narrow, so it needn't be nearer the real one than the gap without.", "r²SCAN+rVV10 can choose the wrong magnetic order, or give one to a crystal that really has none."], "values": {"sites": {"Np": {"isomer_shift_mm_per_s": 25, "quadrupole_coupling_mm_per_s": null}}}, "structure": {"cell": {"a": 7.486, "b": 12.953, "c": 8.299, "beta": 107.41}, "sites": [["Rb", "2a", 0, 0, 0], ["Rb", "4g", 0, 0.333, 0], ["U", "2d", 0, 0.5, 0.5], ["Np", "4h", 0, 0.1669, 0.5], ["Se", "4i", 0.2354, 0, 0.7023], ["Se", "8j", 0.2339, 0.3333, 0.7022]], "relaxed_in": "r²SCAN+rVV10", "starting_structure": "a calculated one from the Alexandria database"}, "ground_state": {"method": "r²SCAN+rVV10", "program": "dft", "energy_above_hull_meV_per_atom": 0, "magnetic_order": "ferromagnetic"}, "notes_on_the_results": {"notes": ["At Np the calculation gives a quadrupole coupling eQVzz of +18.21 mm/s, from Vzz = +9.31 at 52° to its shortest bond (to Se) and η = 0.37, with Vzz in 10²¹ V/m².", "No quadrupole coupling is given as a value, since the f shell may be partly filled, and this calculation can't be relied on for which of its orbitals are filled.", "No hyperfine field is given, since at Np it usually comes mostly from the 5f electrons' orbital moment, which needs spin–orbit coupling."]}, "run_times": {"this_property": ["r²SCAN+rVV10 single point with electric field gradients (12 atoms, 128 k-points, spin-polarised, 800 eV cutoff): 13 min on 16 vCPUs (Intel Xeon)."]}}